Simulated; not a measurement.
{"formula": "Ca2Rh5Ga2Sn", "space_group": "P4/mbm", "property": "optical response and colour of a metal", "method": {"name": "r²SCAN", "program": "dft", "known_error": "In our tests on 21 metals, its reflectance near 633 nm missed the measured one by 4 percentage points in the median, but by 19 to 28 in copper, TiN and AuAl₂, and in an earlier test by 38 in VN."}, "notes": ["The spectrum is that of independent particles, without local fields or spin–orbit coupling. The free electrons' damping isn't calculated, but taken as 0.1 eV. The transitions between bands are smeared by 0.1 eV, and their lifetimes, which would smooth peaks and dips, are left out.", "A reflectance is a flat surface's at normal incidence, and the colour is that of its mirror reflection in daylight. They and ε are means over polarisations. The film is free-standing and has that mean ε, and the sunlight is AM1.5G. The sphere is far smaller than the wavelength, and a value for a range is a mean over photon energy.", "The lowest plasmon is taken as the first energy at which ε₁ rises through zero with an ε₂ under 2, or under 5 if that zero is sharp. The strongest peak of energy loss can lie far higher. Over 8 eV ε₁ often grazes zero, so the plasmon can be many eV wide, and another zero could have counted. Its energy hasn't been tested against measurement."], "values": {"unscreened_plasma_energy_of_free_electrons_eV": 2.8, "least_unscreened_plasma_energy_over_polarisations_eV": 2.53, "polarisation_of_plasmon_and_onset": "along c", "lowest_plasmon_eV": 12.53, "interband_onset_eV": null, "reflectance_percent": {"450 nm": 45, "550 nm": 53, "633 nm": 57, "650 nm": 57}, "permittivity_at_633_nm": {"ε1": -2.5, "ε2": 21}, "interband_ε2": {"0.5 eV": 52, "0.75 eV": 31, "1 eV": 19, "1.25 eV": 24, "1.5 eV": 21, "2 eV": 20, "3 eV": 9.4, "5 eV": 8.3}, "plasmonic_quality_−ε1/ε2_at_633_nm": 0.12, "colour_CIELAB": {"L*": 78, "a*": 2, "b*": 8, "C*": 8}, "sunlight_absorbed_by_an_opaque_piece_percent": 47, "daylight_through_a_10_nm_film_percent": 29, "width_of_hyperbolic_range_eV": 0.0, "absorption_of_a_small_sphere_in_water_um2_per_um3": {"400 to 700 nm": 20, "700 to 1350 nm": 5.7}, "mean_interband_ε2_from_800_to_2500_nm": 27}, "structure": {"cell": {"a": 10.184, "c": 3.285}, "sites": [["Ca", "4g", 0.1731, 0.6731, 0], ["Rh", "2c", 0, 0.5, 0.5], ["Rh", "8j", 0.0654, 0.2037, 0.5], ["Ga", "4g", 0.3736, 0.8736, 0], ["Sn", "2a", 0, 0, 0]], "relaxed_in": "r²SCAN", "starting_structure": "a calculated one from the Alexandria database"}, "ground_state": {"method": "r²SCAN", "program": "dft", "energy_above_hull_meV_per_atom": 0, "magnetic_order": "none"}, "notes_on_the_results": {"notes": ["The free electrons' plasma energy is 2.80 eV (2.5 across c and 3.3 along c). The plasmon is given for light polarised along c, where the crystal conducts best. That polarisation's ε₁ first rises through zero at 0.90 eV, but with an ε₂ of 19 that is too damped to count as a plasmon. The lowest zero that is sharp, or has little loss, is the plasmon at 12.53 eV.", "Up to 8 eV, the mean ε₂ of the transitions between bands has a local peak of 9.3 at 4.3 eV. For light polarised along c, the ε₂ of the transitions between bands is already over 1 at 0.3 eV, the lowest energy that is looked at, so no onset is given. A clear window, in which it stays under 1 just above the plasmon, is looked for only where the plasmon lies under 5 eV.", "Between 0.5 and 5 eV, a small sphere of it in water absorbs with its most prominent peak at 3.44 eV, where its cross-section for each volume is 38 μm² per μm³ and ε is 0.43 + 7.5i for the polarisation that absorbs most. The sphere's plasmon needs ε₁ near −3.5 and a small ε₂.", "From 2.80 eV to 3.34 eV, ε₁ is negative for one polarisation and positive for another, and that is the widest of several such stretches. But to count as hyperbolic it has to be larger in size than ε₂ in both, and no such range is 0.05 eV wide. Within that stretch it comes nearest at 3.04 eV, where ε is 0.69 + 9.1i across c and −1.6 + 9.8i along c."]}, "run_times": {"this_property": ["r²SCAN single point with independent-particle optics (20 atoms, 162 k-points, 318 bands, k·p interpolation between the k-points): 8.6 min on 4 vCPUs (Intel Xeon)."]}}